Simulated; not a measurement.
{"formula": "BaNiS2", "space_group": "P4/nmm", "property": "phonon spectrum", "method": {"name": "harmonic phonons by finite displacements in r²SCAN", "program": "Our DFT code for the forces and phonopy 4.13 for the interpolation, with our own scripts for the force constants and sums", "known_error": "In our tests of r²SCAN, 11 of 136 crystals with a measured structure had an imaginary mode, and in 7 crystals whose lowest mode was at 20i to 73i cm⁻¹, VASP's lay within 9 cm⁻¹ of it."}, "notes": ["The force constants are from frozen waves at 10 distinct wavevectors, on a superlattice that is at least 12 Å across. The softest waves were calculated again with more k-points.", "Its magnetic state has less symmetry than its space group, as has any distortion that comes with it, which can split modes, and where it makes two kinds of one named point, the softer is listed.", "The electrons are smeared by 0.15 eV, which weakens any anomaly that comes from the Fermi surface.", "The zone's boundary is listed only where a wave doubles the cell.", "The k-points can move a metal's low modes far: in our tests a denser mesh raised one by half in one metal, and made a large imaginary one real in another.", "The spectrum is that of this magnetic state, and weak moments that the real metal lacks could hide an instability.", "The dispersion's lines are in the reciprocal axes of the conventional cell, and run from Γ up to the wave that doubles the primitive cell. A point with * is interpolated, which is least sure for the lowest branches, and can make a real mode imaginary. The moments make some equivalent directions unlike. Each line is only one of those, and its indices don't say which.", "A negative frequency is an imaginary one.", "The remaining notes are on the crystal's structure and ground state.", "Without a U, r²SCAN can turn an insulating sulfide or selenide with moments into a metal, as r²SCAN did GaV₄S₈ in our tests, though most such metals had no gap in HSE06 either.", "r²SCAN can give a metal moments that are too large, or that the real one lacks, and can choose the wrong order."], "caution": "Some of these results are doubtful; see the notes after them.", "structure": {"origin_choice": 2, "cell": {"a": 4.489, "c": 8.887}, "sites": [["Ba", "2c", 0.25, 0.25, 0.3044], ["Ni", "2c", 0.25, 0.25, 0.9168], ["S", "2a", 0.75, 0.25, 0], ["S", "2c", 0.25, 0.25, 0.6579]], "relaxed_in": "r²SCAN", "starting_structure": "a measured one from the Crystallography Open Database"}, "values": {"has_imaginary_modes": true, "most_imaginary_frequency_cm-1": -38, "most_imaginary_at": "A", "highest_frequency_cm-1": 313, "optical_frequencies_at_gamma_cm-1": [55, 56, 63, 65, 100, 112, 137, 149, 162, 167, 168, 169, 171, 178, 218, 236, 251, 280, 288, 292, 312], "frequencies_at_zone_boundary_cm-1": {"A": [-38, 73, 74, 80, 82, 86, 91, 106, 134, 136, 155, 164, 168, 174, 179, 183, 188, 197, 200, 213, 284, 291, 309, 313], "M": [-38, 68, 72, 73, 76, 89, 90, 106, 141, 141, 155, 168, 171, 172, 175, 180, 191, 199, 199, 212, 291, 293, 304, 312], "Z": [33, 34, 38, 39, 67, 69, 74, 78, 118, 137, 149, 165, 165, 167, 171, 171, 176, 218, 236, 248, 280, 288, 294, 312], "X": [70, 70, 76, 76, 107, 107, 115, 115, 124, 124, 162, 162, 177, 177, 199, 199, 212, 212, 236, 236, 244, 244, 298, 298], "R": [76, 76, 78, 78, 101, 101, 113, 113, 124, 124, 164, 164, 177, 177, 202, 202, 212, 212, 231, 231, 243, 243, 299, 299]}, "dispersion_cm-1": {"(ζ, 0, 0)": {"ζ = 0": [0, 0, 0, 55, 56, 63, 65, 100, 112, 137, 149, 162, 167, 168, 169, 171, 178, 218, 236, 251, 280, 289, 292, 312], "ζ = 1/8*": [20, 30, 37, 58, 67, 70, 72, 99, 113, 138, 149, 164, 165, 171, 172, 177, 181, 218, 235, 248, 277, 282, 293, 311], "ζ = 1/4*": [39, 54, 66, 69, 81, 87, 89, 101, 115, 137, 152, 158, 172, 176, 178, 190, 194, 218, 233, 238, 269, 270, 294, 307], "ζ = 3/8*": [56, 70, 74, 78, 100, 101, 106, 109, 117, 132, 158, 159, 177, 177, 189, 198, 207, 221, 224, 235, 255, 257, 295, 303], "ζ = 1/2": [70, 70, 76, 76, 107, 107, 115, 115, 124, 124, 162, 162, 177, 177, 199, 199, 212, 212, 236, 236, 244, 244, 298, 298]}, "(ζ, ζ, 0)": {"ζ = 0": [0, 0, 0, 55, 56, 63, 65, 100, 112, 137, 149, 162, 167, 168, 169, 171, 178, 218, 236, 251, 280, 289, 292, 312], "ζ = 1/8*": [18, 30, 61, 61, 66, 74, 84, 101, 114, 139, 145, 161, 162, 173, 178, 184, 186, 223, 229, 246, 262, 282, 297, 309], "ζ = 1/4": [40, 50, 74, 77, 79, 92, 102, 110, 131, 141, 147, 161, 164, 180, 186, 188, 204, 215, 220, 227, 247, 281, 299, 303], "ζ = 3/8*": [51, 61, 74, 79, 85, 89, 94, 100, 141, 143, 154, 166, 175, 181, 182, 183, 188, 203, 204, 211, 287, 288, 296, 301], "ζ = 1/2": [-38, 68, 72, 73, 76, 89, 90, 106, 141, 141, 155, 168, 171, 172, 175, 180, 191, 199, 199, 212, 291, 293, 304, 312]}, "(0, 0, ζ)": {"ζ = 0": [0, 0, 0, 55, 56, 63, 65, 100, 112, 137, 149, 162, 167, 168, 169, 171, 178, 218, 236, 251, 280, 289, 292, 312], "ζ = 1/8*": [10, 10, 22, 53, 54, 64, 66, 98, 113, 137, 149, 163, 167, 169, 169, 171, 178, 218, 236, 250, 280, 288, 292, 312], "ζ = 1/4*": [19, 19, 43, 49, 50, 65, 68, 94, 115, 137, 149, 163, 166, 168, 170, 171, 177, 218, 236, 249, 280, 288, 293, 312], "ζ = 3/8*": [28, 28, 43, 44, 61, 66, 69, 87, 117, 137, 149, 164, 165, 167, 171, 171, 176, 218, 236, 249, 280, 288, 293, 312], "ζ = 1/2": [33, 34, 38, 39, 67, 69, 74, 78, 118, 137, 149, 165, 165, 167, 171, 171, 176, 218, 236, 248, 280, 288, 294, 312]}}, "density_of_states": {"bin_width_cm-1": 20, "percent_of_modes": [0, 1, 4, 14, 8, 8, 6, 5, 14, 10, 8, 5, 3, 3, 7, 4], "percent_imaginary": 0.2}, "mean_frequency_cm-1": null, "zero_point_energy_meV_per_atom": null, "vibrational_entropy_J_per_K_mol_atoms": null, "isochoric_heat_capacity_J_per_K_mol_atoms": null}, "ground_state": {"method": "r²SCAN", "program": "our DFT code", "energy_above_hull_meV_per_atom": 22, "magnetic_order": "antiferromagnetic"}, "notes_on_the_results": {"notes": ["There are imaginary modes at 2 of the 10 wavevectors that were calculated. The lowest calculated mode is 38i cm⁻¹ at A. It has 54% of its kinetic energy on S and 45% on Ni. S moves furthest. So in r²SCAN the crystal would distort at 0 K, but that functional can invent such a mode in a magnetic metal. In our test it gave a stable ferromagnet (hcp Co) a mode of about 250i cm⁻¹ in two codes, where PBEsol has a real one at 266 cm⁻¹.", "The sums over the modes don't count as values, since they need every mode to be real. With every imaginary mode, which is 0.2% of all, taken as a real one of the same size, the sums over the zone give a mean frequency of 164 cm⁻¹, a zero-point energy of 30.5 meV per atom, and at 298 K an entropy of 34.8 and a heat capacity of 23.5 J/(K·mol of atoms).", "It's calculated as a metal, without LO–TO splitting, so if the real crystal has a gap, the top of each band of modes may be too low.", "The forces are those of its calculated antiferromagnetic order at 0 K.", "The remaining notes are on the crystal's structure and ground state.", "In its magnetic order, a distortion strains the crystal by up to 0.3%, which is averaged out in the structure that is given."]}, "run_times": {"this_property": ["Our DFT code, r²SCAN single point, 64 runs (spin-polarised): from 32 s (16 atoms, 256 k-points) to 9.2 min (32 atoms, 384 k-points) on 16 vCPUs, summing to 3.8 h.", "phonopy, phonon spectrum and thermal properties from given force constants (8 atoms): 2 s on 4 vCPUs (AMD EPYC).", "phonopy, phonon density of states from given force constants (8 atoms): 1 s on 4 vCPUs (AMD EPYC).", "phonopy, phonon dispersion from given force constants (8 atoms): 2 s on 4 vCPUs (AMD EPYC).", "Together these used 61 vCPU-hours."]}}